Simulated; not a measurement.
{"formula": "Y2P", "space_group": "Pnma", "property": "electric field gradients and quadrupole couplings", "method": {"name": "r²SCAN", "program": "dft", "known_error": "In our tests on 74 crystals, 83 quadrupole couplings of various elements lay typically 10% from the measured ones, and within 25% four times in five, though small ones can be far off."}, "notes": ["The gradients are for atoms at rest. Vzz is the tensor's principal value of largest size. A site's number counts its element's sites in the structure's order."], "caution": "Some of these results are doubtful; see the notes after them.", "structure": {"cell": {"a": 7.445, "b": 3.857, "c": 10.302}, "sites": [["Y", "4c", 0.028, 0.25, 0.1997], ["Y", "4c", 0.3213, 0.25, 0.9585], ["P", "4c", 0.1756, 0.25, 0.672]], "relaxed_in": "r²SCAN", "starting_structure": "a calculated one from the Alexandria database"}, "values": {"sites": {"Y1": {"Vzz_1e21_V_per_m2": 4.65, "asymmetry": 0.17}, "Y2": {"Vzz_1e21_V_per_m2": 7.47, "asymmetry": 0.36}, "P": {"Vzz_1e21_V_per_m2": 2.46, "asymmetry": 0.49, "Vzz_axis": "at 81° to its shortest bond (to Y)"}}}, "ground_state": {"method": "r²SCAN", "program": "dft", "energy_above_hull_meV_per_atom": 94, "magnetic_order": "none"}, "notes_on_the_results": {"notes": ["By Löwdin's projections, P's p orbital along the axis of Vzz holds 1.30 electrons, and the two across it 1.35 each on average. These counts move charge from anions to cations, so they compare only between sites with like neighbours, and to about 0.03 electron. In our tests an imbalance of under 0.2 electron followed the gradient poorly.", "At Y1 and Y2, a coarser mesh of k-points may change the gradient by up to a quarter, or by 0.04 × 10²¹ V/m² where it is small.", "The remaining notes are on the crystal's structure and ground state.", "Another structure of this formula, one from Alexandria in space group R-3m, lies 30 meV per atom below the crystal."]}, "run_times": {"this_property": ["r²SCAN single point with electric field gradients, 2 runs (12 atoms): 11 s (300 k-points) and 19 s (630 k-points) on 16 vCPUs (Intel Xeon).", "r²SCAN single point (12 atoms, 300 k-points): 6 s on 16 vCPUs (AMD EPYC).", "Together these used 9.6 vCPU-minutes."]}}